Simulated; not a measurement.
{"formula": "La6AgSi2", "space_group": "Immm", "property": "magnetic ground state among collinear orders", "method": {"name": "r²SCAN", "program": "dft", "known_error": "On metals with no moment on V to Ni or in an f shell in our tests, it told rightly whether a magnet has a net moment or is an antiferromagnet in 4 of 7, gave moments to 7 of 18 that have no magnetic order, and made weak magnets' moments several times too large. Its competing phases and elements may have used any of our builds. Put on one zero, their energies agreed within 0.13 meV per atom in nine of ten, but about one magnetic run in fifty ended in another state."}, "notes": ["The moments are spins alone, and a site's is that within a sphere whose radius is about 0.4 of its atom's shortest bond.", "A label such as La1 counts that element's sites, in the structure's order."], "caution": "Some of these results are doubtful; see the notes after them.", "values": {"magnetic_order": "ferromagnetic", "kind_of_order_is_decided_in_this_method": false, "net_moment_μB_per_formula_unit": 0.48, "magnetisation_T": 0.02, "site_moments_μB": {"La1": 0.06, "Ag2": 0.07}, "spin_polarisation_at_fermi_level_percent": -7, "list_of_orders": [{"order": "parallel spins", "energy_meV_per_magnetic_atom": 0}, {"order": "no moments", "energy_meV_per_magnetic_atom": 6.2}]}, "structure": {"cell": {"a": 10.186, "b": 10.445, "c": 10.495}, "sites": [["La", "8l", 0, 0.195, 0.2554], ["La", "8m", 0.3028, 0, 0.333], ["La", "8n", 0.2656, 0.1682, 0], ["Ag", "2a", 0, 0, 0], ["Ag", "2c", 0.5, 0.5, 0], ["Si", "4g", 0, 0.3411, 0], ["Si", "4j", 0.5, 0, 0.1137]], "relaxed_in": "r²SCAN", "starting_structure": "a calculated one from the Alexandria database"}, "ground_state": {"method": "r²SCAN", "program": "dft", "energy_above_hull_meV_per_atom": 31}, "notes_on_the_results": {"notes": ["By their coarse meshes of k-points, the list's energies can be several meV off.", "The polarisation is averaged over about 0.1 eV, and is negative since it favours the minority spin.", "The magnetic order is undecided, since a rougher run with opposed spins, which are slight within the atomic spheres, ended near or below parallel spins and wasn't followed up. The values are for the lowest of the other states. DFT often gives a metal weak moments that the real one lacks, so this one's may not be real.", "No state is clearly lower than this one, of those found from eight collinear starts. The list's distances and energies, per magnetic atom, are from rougher runs with fewer k-points, on the structure relaxed from parallel spins. With the full k-points, and relaxed only where that promised a gain, the best other state lies 7.6 meV per magnetic atom higher. One rougher run, whose opposed spins are slight within the atomic spheres, ended 1.4 meV per magnetic atom below parallel spins, and isn't counted among the other states. So parallel spins may lead by less or not at all. The atoms that count as magnetic here are 1/3 of the La and half of the Ag."]}}